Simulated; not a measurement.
{"formula": "YHfCu2", "space_group": "P4/mmm", "property": "optical response and colour of a metal", "method": {"name": "r²SCAN", "program": "dft", "known_error": "In our tests on 21 metals, its reflectance near 633 nm missed the measured one by 4 percentage points in the median, but by 19 to 28 in copper, TiN and AuAl₂, and in an earlier test by 38 in VN."}, "notes": ["The spectrum is that of independent particles, without local fields or spin–orbit coupling. The free electrons' damping isn't calculated, but taken as 0.1 eV. The transitions between bands are smeared by 0.1 eV, and their lifetimes, which would smooth peaks and dips, are left out.", "A reflectance is a flat surface's at normal incidence, and the colour is that of its mirror reflection in daylight. They and ε are means over polarisations. The film is free-standing and has that mean ε, and the sunlight is AM1.5G. The sphere is far smaller than the wavelength, and a value for a range is a mean over photon energy.", "r²SCAN puts the filled d bands of Cu too high, so any transitions from them begin too low, in a true metal by some tenths of an eV.", "The lowest plasmon is taken as the first energy at which ε₁ rises through zero with an ε₂ under 2, or under 5 if that zero is sharp. The strongest peak of energy loss can lie far higher. Over 8 eV ε₁ often grazes zero, so the plasmon can be many eV wide, and another zero could have counted. Its energy hasn't been tested against measurement."], "structure": {"cell": {"a": 3.337, "c": 6.724}, "sites": [["Y", "1a", 0, 0, 0], ["Hf", "1b", 0, 0, 0.5], ["Cu", "2h", 0.5, 0.5, 0.2939]], "relaxed_in": "r²SCAN", "starting_structure": "a calculated one from the Alexandria database"}, "values": {"unscreened_plasma_energy_of_free_electrons_eV": 4.14, "least_unscreened_plasma_energy_over_polarisations_eV": 2.92, "polarisation_of_plasmon_and_onset": "across c", "lowest_plasmon_eV": 13.25, "interband_onset_eV": null, "reflectance_percent": {"450 nm": 42, "550 nm": 46, "633 nm": 46, "650 nm": 48}, "permittivity_at_633_nm": {"ε1": 0.01, "ε2": 12}, "interband_ε2": {"0.5 eV": 32, "0.75 eV": 34, "1 eV": 38, "1.25 eV": 24, "1.5 eV": 15, "2 eV": 12, "3 eV": 8.6, "5 eV": 8.8}, "colour_CIELAB": {"L*": 73, "a*": 0, "b*": 4, "C*": 4}, "sunlight_absorbed_by_an_opaque_piece_percent": 46, "daylight_through_a_10_nm_film_percent": 35, "width_of_hyperbolic_range_eV": 0.0, "absorption_of_a_small_sphere_in_water_um2_per_um3": {"400 to 700 nm": 21, "700 to 1350 nm": 7.2}, "mean_interband_ε2_from_800_to_2500_nm": 29}, "ground_state": {"method": "r²SCAN", "program": "dft", "energy_above_hull_meV_per_atom": 59, "magnetic_order": "none"}, "notes_on_the_results": {"notes": ["The free electrons' plasma energy is 4.14 eV (4.6 across c and 2.9 along c). The plasmon is given for light polarised across c, where the crystal conducts best. That polarisation's ε₁ first rises through zero at 1.87 eV, but with an ε₂ of 14 that is too damped to count as a plasmon. The lowest zero that is sharp, or has little loss, is the plasmon at 13.25 eV.", "Up to 8 eV, the mean ε₂ of the transitions between bands has local peaks of 38 at 0.9 eV and 11 at 4.6 eV. For light polarised across c, the ε₂ of the transitions between bands is already over 1 at 0.3 eV, the lowest energy that is looked at, so no onset is given. A clear window, in which it stays under 1 just above the plasmon, is looked for only where the plasmon lies under 5 eV.", "At 633 nm, by axis, ε is 0.76 + 14i across c and −1.5 + 9.8i along c.", "The absorption of a small sphere of it in water has no strong, clear peak between 0.5 and 5 eV, but rises to 54 μm² per μm³ by 5 eV. The sphere's plasmon needs ε₁ near −3.5 and a small ε₂.", "From 0.44 eV to 1.03 eV, ε₁ is negative for one polarisation and positive for another, and that is the widest of several such stretches. But to count as hyperbolic it has to be larger in size than ε₂ in both, and no such range is 0.05 eV wide. Within that stretch it comes nearest at 0.70 eV, where ε is −23 + 36i across c and 24 + 42i along c."]}, "run_times": {"this_property": ["r²SCAN single point with independent-particle optics (4 atoms, 810 k-points, 405-point k-mesh for the optics, 72 bands, k·p interpolation between the k-points): 48 s on 4 vCPUs (AMD EPYC)."]}}